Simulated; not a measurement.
{"formula": "NiRuRh4", "space_group": "Pmmm", "property": "magnetic ground state among collinear orders", "method": {"name": "r²SCAN", "program": "dft", "known_error": "On metals of V to Ni other than oxides and halides in our tests, it told rightly whether a magnet has a net moment or is an antiferromagnet in 82 of 96, made strong magnets' net moments 14% too large on average, and gave moments to 13 of 22 that have no magnetic order. Its competing phases and elements may have used any of our builds. Put on one zero, their energies agreed within 0.13 meV per atom in nine of ten, but about one magnetic run in fifty ended in another state."}, "notes": ["The moments are spins alone, and a site's is that within a sphere whose radius is about 0.4 of its atom's shortest bond.", "A label such as Rh1 counts that element's sites, in the structure's order.", "Plain r²SCAN's moments in the antiferromagnetic metals that we tested were about right where the measured ones are large, but 1 to 2 μB too high where those are about 2 μB or less. Plain r²SCAN also gives moments, small or large, to many metals that have no magnetic order."], "caution": "Some of these results are doubtful; see the notes after them.", "structure": {"cell": {"a": 2.664, "b": 3.769, "c": 7.936}, "sites": [["Ni", "1a", 0, 0, 0], ["Ru", "1h", 0.5, 0.5, 0.5], ["Rh", "2q", 0, 0, 0.3321], ["Rh", "2t", 0.5, 0.5, 0.1617]], "relaxed_in": "r²SCAN", "starting_structure": "a calculated one from the Alexandria database"}, "values": {"magnetic_order": "antiferromagnetic", "kind_of_order_is_decided_in_this_method": false, "net_moment_μB_per_formula_unit": 0.0, "site_moments_μB": {"Ni": [0.91, -0.91], "Rh1": [0.14, -0.14], "Rh2": [0.48, -0.48]}, "list_of_orders": [{"order": "the ground state's order (spins opposed in none of the Ni–Ni pairs at 2.66 Å, none at 3.76 Å and all of the Rh2–Rh2 pairs at 5.38 Å)", "energy_meV_per_magnetic_atom": -2.4}, {"order": "parallel spins", "energy_meV_per_magnetic_atom": 0}, {"order": "spins opposed in none of the Ni–Ni pairs at 2.66 Å and half at 3.76 Å (0.4 μB on only half of the Rh)", "energy_meV_per_magnetic_atom": 12.3}]}, "ground_state": {"method": "r²SCAN", "program": "dft", "energy_above_hull_meV_per_atom": 52}, "notes_on_the_results": {"notes": ["By their coarse meshes of k-points, the list's energies can be several meV off.", "The magnetic order is undecided, since the lowest states are too close to rank with confidence. One of them has a net moment of 2.0 μB per formula unit, and the values are for another. Spins are parallel out to 5.33 Å, and opposed in all of the Rh2–Rh2 pairs at 5.37 Å and in none at 5.91 Å. The spins form (001) layers 1.3 to 5.4 Å apart, three up and three down.", "This is the lowest state found from 19 collinear starts. The list's distances and energies, per magnetic atom, are from rougher runs with fewer k-points, on the structure relaxed from parallel spins. With the two compared states relaxed and with the full k-points, this state lies 3.0 meV per magnetic atom below parallel spins. The list leaves out further states, from +13.8 up. The atoms that count as magnetic here are all of the Ni and half of the Rh."]}}